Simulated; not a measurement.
{"formula": "NaInO2", "space_group": "R-3m", "property": "relaxed structure and ground state", "method": {"name": "r²SCAN", "program": "ABINIT 10.8.3", "in_general": "The crystal is relaxed with density functional theory in ABINIT, a plane-wave PAW code, using r²SCAN, a meta-GGA functional, with spin. DFT starts from a learned potential's guess (PET-MAD or PET-OMat) where that lies near the starting structure, and from the starting structure too where the guess goes far. A few collinear magnetic orders are tried wherever a moment survives, and the relaxation keeps the starting symmetry unless such an order lowers it. All this is at 0 K, for perfectly ordered crystals, without zero-point energy, spin–orbit coupling, a Hubbard U or long-range dispersion forces. ABINIT's PAW files are the JTH set, which was made with PBE.", "caveats": ["With this program's PAW files, the formation energies of some oxides, nitrides and fluorides lay 0.04 to 0.07 eV per atom from another program's in tests."]}, "structure": {"cell": {"a": 3.244, "c": 16.353}, "sites": [["Na", "3a", 0, 0, 0], ["In", "3b", 0, 0, 0.5], ["O", "6c", 0, 0, 0.2378]], "relaxed_in": "r²SCAN", "starting_structure": "a calculated one from the Materials Project", "before_relaxation": {"space_group": "R-3m", "cell": {"a": 3.246, "c": 16.278}, "sites": [["Na", "3a", 0, 0, 0], ["In", "3b", 0, 0, 0.5], ["O", "6c", 0, 0, 0.2384]]}}, "values": {"volume_Å3_per_atom": 12.42, "density_g_per_cm3": 5.68, "formation_energy_eV_per_atom": -1.869, "band_gap_eV": 2.64, "least_direct_gap_eV": 2.72, "magnetic_order": "none"}, "notes_on_the_results": {"notes": ["Relaxed NaInO₂: space group R-3m, 4 atoms in the primitive cell, 12.42 Å³ per atom, 5.68 g/cm³", "Neighbours: Na has 6 O at 2.44 Å [NaO₆ octahedron, angles 83 to 97°]. In has 6 O at 2.20 Å [InO₆ octahedron, angles 85 to 95°]. O has 3 In at 2.20 Å and 3 Na at 2.44 Å. The shortest Na–Na distance is 3.24 Å, In–In 3.24 Å and Na–In 3.31 Å.", "Formation energy: −1.869 eV per atom, from bcc Na (space group Im-3m), fcc In (space group Fm-3m) and O₂ molecules.", "Magnetism: no moments survive from a start with parallel spins.", "Band gap (r²SCAN): 2.64 eV, indirect, from the zone-boundary point k = (0, 0, 1.5) to Γ. The least direct gap is 2.72 eV, at Γ. Here k is in the reciprocal axes of the conventional cell."]}, "run_times": {"this_calculation": ["ABINIT, r²SCAN single point, 2 runs (4 atoms): 54 s (500 k-points) and 61 s (108 k-points, spin-polarised, light settings) on 16 vCPUs (AMD EPYC).", "The learned potential PET-OMat, finite-difference Hessian to precondition DFT's relaxation (4 atoms): 9 s on 4 vCPUs (AMD EPYC).", "ABINIT, r²SCAN relaxation (4 atoms, 108 k-points, 2 steps): 66 s on 16 vCPUs (AMD EPYC).", "ABINIT, r²SCAN single point with band energies (4 atoms, 196 k-points, bands at 169 k-points): 52 s on 16 vCPUs (AMD EPYC).", "Together these used 63 vCPU-minutes."]}}